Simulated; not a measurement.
{"material": "amorphous SiO₂/largely crystalline HfO₂ with an oxide layer of 75% V and 25% Ti", "family": "dipole layers between amorphous silica and largely crystalline hafnia", "design": {"dopant": "V", "codopant": "Ti", "share": 25}, "added_cations_1e14_per_cm2": {"Ti": 1.81, "V": 5.44}, "method": "Learned potentials made this structure. NEP89 quenched the two films, and PET-MAD relaxed them, and then, with every mass set to 25 u, melted the middle of the stack at 5000 K, held it at 3200 K for 4.5 ps, cooled it to 1400 K in 9 ps and then to 100 K, and relaxed it. r²SCAN at 500 eV (PAW, Γ point, dipole correction) then relaxed it for up to 12 steps, towards 0.12 eV/Å. Atoms tagged 0 stayed where the potentials put them, and those tagged 2 moved as one body. The undoped stacks' and crystalline oxides' values were calculated beforehand in the DFT code, with the same PAW files. A threshold shift is the vacuum step of a blank, which is the same stack with a layer of HfO₂, less this stack's.", "check_against_measurements": "This method missed its check: for six elements, differences between mean shifts were 0.32 V off, where 0.25 was allowed and predicting no change gives 0.44. That supports a large change's direction, and not its size. The other quantities are unchecked. Measured with Ti alone, in other stacks: about +0.25 V for 1 nm of its oxide (Maeng et al., Applied Physics Letters 96, 082905, 2010). No measured shift was compared for V.", "limits": "There is no silicon channel, gate metal or fixed charge, and the layer was put at the interface by hand. The potentials have no explicit long-range electrostatics. PET-MAD's energies favour large dipoles more than r²SCAN's do, so it probably exaggerates differences between layers. The slab's free faces can set its gap. The melt's height is fixed by an assumed volume for each oxide, which the added thickness mostly repeats.", "note": "This is one small glass. Its step scatters from glass to glass by 0.6 to 1.2 V, depending on the layer, so only the mean of many is a prediction. A state's shares are as the DFT code divides it among the atoms, and another division would give other shares.", "zero_of_the_shifts": "The blank only adds HfO₂ to HfO₂, which should shift nothing, yet its vacuum step lies 0.26 ± 0.05 V from that of the stack with no layer, for an unknown cause. So the zero of these shifts is unsure by about that much, and those from the blank were mostly more negative than the measured ones. This layer's mean shift is negative from the blank and positive from the stack with no layer, so the calculation doesn't show which way it moves a threshold.", "threshold_shift_of_all_cells_V": {"mean": -0.222, "standard_error": 0.061, "cells": 125, "mean_from_the_stack_with_no_layer": 0.061}, "r2SCAN": {"vacuum_step_hafnia_less_silica_eV": -1.9, "slab_gap_eV": 2.042, "highest_filled_state_shares": {"O": 0.95, "Si": 0.01, "Hf": 0.03, "V": 0.01, "Ti": 0.0}, "lowest_empty_state_shares": {"O": 0.26, "Si": 0.0, "Hf": 0.03, "V": 0.71, "Ti": 0.0}, "threshold_shift_V": 0.439, "largest_force_left_eV_per_angstrom": 0.096, "dopants": {"Ti": {"effective_coordination_number": 4.06, "oxygen_bond_angstrom": 1.85, "share_of_its_oxygens_on_Si": 0.33, "share_of_its_oxygens_on_Hf": 0.44}, "V": {"effective_coordination_number": 3.91, "oxygen_bond_angstrom": 1.726, "share_of_its_oxygens_on_Si": 0.17, "share_of_its_oxygens_on_Hf": 0.62}}, "Si_O_Si_bridges": 43, "oxygens_on_one_Si": 10, "O_O_bonds": 0}, "structure_from_the_learned_potentials": {"cell_angstrom": [10.5, 10.5, 30.0], "elements": "O Si O O O O O O O O O O O Si Si Si O O Si Si O O O O Si Si O Si Si O Si O Si O O O O Si O Si Si O O O Si O O O O O Si O O O O O O O Si O Si O Si O O Si Si Si Si O O O Hf O O Hf Hf O O O O O O O O O O O O Hf O O O Hf O Hf O O O O O O Hf O Hf O O Hf Hf Hf O O Hf O O O Hf Hf O O O O Hf O Hf Hf O Hf O Hf O Hf O O Hf Hf O O O Hf O O O Hf O O O V O O O O O V O Ti V O O O Ti O V O O O V O V O O", "tags": "011001110001000011001101111100011001001110000010100101100001111000110011111211222221112122211112112122211122112122221122112121221122211222111212111111111111111111111111111", "positions_angstrom": [[9.02, 7.674, 6.21], [5.472, 9.826, 14.404], [3.328, 6.292, 10.85], [6.569, 7.898, 8.82], [5.704, 0.952, 7.862], [2.656, 8.453, 12.369], [7.267, 6.895, 12.651], [2.711, 1.826, 9.651], [7.184, 9.766, 6.273], [5.627, 4.313, 5.644], [6.888, 3.154, 7.529], [0.363, 2.336, 10.492], [9.786, 10.264, 6.17], [10.114, 6.482, 6.548], [3.222, 9.884, 6.491], [6.782, 3.162, 5.901], [4.572, 8.447, 14.731], [9.703, 6.499, 12.707], [4.653, 4.762, 6.91], [9.652, 3.538, 6.185], [5.826, 6.155, 10.601], [9.13, 8.984, 13.167], [3.261, 10.345, 8.043], [5.874, 2.856, 9.879], [6.168, 5.803, 12.146], [2.093, 6.045, 9.782], [1.936, 9.848, 10.292], [8.653, 7.7, 12.312], [9.175, 4.836, 8.807], [6.327, 1.685, 5.41], [5.993, 0.391, 6.338], [6.928, 10.021, 10.368], [2.862, 9.87, 11.624], [0.166, 2.249, 6.044], [3.303, 5.57, 6.486], [10.254, 3.617, 12.69], [5.41, 5.811, 7.876], [2.508, 6.942, 6.903], [4.383, 10.132, 11.154], [6.689, 2.819, 11.289], [7.724, 8.828, 9.556], [2.224, 7.022, 8.495], [3.272, 8.268, 6.41], [9.987, 6.098, 8.14], [8.67, 9.215, 6.701], [1.891, 0.118, 5.869], [8.57, 8.045, 10.707], [4.352, 3.371, 7.747], [6.087, 1.507, 11.999], [10.084, 5.055, 5.738], [0.534, 0.724, 6.573], [9.689, 4.569, 10.3], [1.067, 7.062, 6.191], [2.326, 0.565, 12.563], [8.276, 2.507, 11.102], [8.748, 9.251, 8.322], [8.274, 3.358, 5.329], [9.363, 3.619, 7.768], [5.638, 2.512, 8.335], [1.946, 4.421, 9.578], [5.92, 10.45, 11.578], [6.577, 4.205, 12.113], [9.703, 3.224, 11.196], [4.597, 10.316, 5.77], [0.81, 0.624, 8.202], [6.348, 6.304, 9.076], [1.88, 2.994, 10.407], [2.271, 6.957, 11.915], [2.168, 0.381, 9.092], [7.698, 5.417, 9.071], [6.181, 9.64, 12.957], [1.033, 6.78, 10.804], [10.158, 9.861, 14.706], [7.708, 3.309, 20.957], [6.726, 8.627, 21.015], [1.935, 0.782, 24.238], [2.164, 9.844, 20.538], [3.836, 9.829, 17.065], [3.684, 7.181, 24.67], [3.684, 9.988, 24.611], [7.183, 9.99, 24.618], [7.186, 1.931, 24.669], [3.684, 4.738, 24.616], [3.662, 0.723, 20.256], [6.818, 5.786, 20.272], [1.455, 9.293, 18.615], [8.924, 4.785, 22.662], [9.474, 1.767, 18.805], [8.933, 7.506, 22.855], [8.934, 0.784, 24.241], [5.433, 10.033, 22.657], [3.457, 6.137, 20.444], [10.318, 3.409, 21.021], [5.564, 0.29, 20.608], [0.599, 8.632, 21.053], [1.935, 6.033, 24.243], [9.945, 7.977, 15.501], [8.603, 4.454, 18.645], [8.923, 10.034, 22.656], [10.445, 1.091, 13.559], [7.182, 4.741, 24.624], [5.433, 4.785, 22.661], [5.436, 0.783, 24.242], [3.387, 6.136, 15.518], [0.09, 7.729, 19.327], [7.485, 8.278, 17.64], [3.684, 1.929, 24.668], [0.185, 3.369, 23.143], [2.928, 0.529, 15.842], [1.998, 4.886, 20.526], [1.932, 4.78, 22.66], [0.457, 6.661, 17.649], [3.686, 8.618, 23.14], [1.935, 2.254, 22.851], [5.434, 7.506, 22.857], [1.932, 10.029, 22.655], [7.026, 6.216, 18.08], [8.823, 5.169, 20.554], [0.182, 9.988, 24.608], [0.185, 7.181, 24.668], [3.879, 8.751, 21.021], [1.124, 1.002, 19.925], [0.185, 8.618, 23.138], [10.006, 0.017, 16.726], [7.184, 3.374, 23.145], [7.763, 9.157, 19.38], [7.186, 7.182, 24.671], [3.685, 3.37, 23.142], [5.773, 4.504, 18.024], [5.2, 6.976, 20.632], [0.186, 1.929, 24.667], [8.933, 6.035, 24.246], [5.437, 2.256, 22.856], [0.225, 6.001, 20.458], [5.53, 8.815, 17.102], [5.435, 6.034, 24.246], [8.934, 2.258, 22.854], [0.183, 4.739, 24.614], [7.658, 0.648, 20.557], [2.665, 2.251, 19.179], [3.226, 3.302, 20.919], [1.934, 7.503, 22.853], [4.076, 2.292, 17.559], [7.184, 8.623, 23.142], [1.559, 9.879, 15.035], [4.413, 0.532, 14.499], [5.666, 2.249, 19.682], [8.73, 2.931, 17.706], [2.24, 3.142, 11.98], [8.664, 7.141, 19.504], [7.116, 2.296, 17.283], [5.374, 7.379, 18.724], [1.925, 6.027, 13.175], [10.007, 6.475, 16.241], [5.028, 5.921, 13.304], [8.911, 2.036, 20.73], [4.734, 6.682, 14.919], [5.976, 10.042, 18.811], [8.442, 5.976, 16.596], [1.774, 3.936, 18.834], [0.279, 5.3, 13.379], [0.153, 5.263, 15.164], [5.631, 2.828, 18.113], [9.637, 9.629, 19.153], [1.669, 1.215, 17.491], [5.864, 6.758, 16.277], [1.416, 1.928, 13.167], [9.583, 3.038, 16.39], [0.367, 0.234, 18.176], [2.088, 2.229, 14.63], [6.499, 9.824, 15.639]]}, "structure_after_r2SCAN": {"cell_angstrom": [10.5, 10.5, 30.0], "elements": "O Si O O O O O O O O O O O Si Si Si O O Si Si O O O O Si Si O Si Si O Si O Si O O O O Si O Si Si O O O Si O O O O O Si O O O O O O O Si O Si O Si O O Si Si Si Si O O O Hf O O Hf Hf O O O O O O O O O O O O Hf O O O Hf O Hf O O O O O O Hf O Hf O O Hf Hf Hf O O Hf O O O Hf Hf O O O O Hf O Hf Hf O Hf O Hf O Hf O O Hf Hf O O O Hf O O O Hf O O O V O O O O O V O Ti V O O O Ti O V O O O V O V O O", "tags": "011001110001000011001101111100011001001110000010100101100001111000110011111211222221112122211112112122211122112122221122112121221122211222111212111111111111111111111111111", "positions_angstrom": [[9.02, 7.674, 6.21], [5.45, 9.601, 14.397], [3.306, 6.271, 10.838], [6.569, 7.898, 8.82], [5.704, 0.952, 7.862], [2.618, 8.408, 12.354], [7.232, 6.787, 12.638], [2.739, 1.81, 9.664], [7.184, 9.766, 6.273], [5.627, 4.313, 5.644], [6.888, 3.154, 7.529], [0.371, 2.284, 10.413], [9.786, 10.264, 6.17], [10.114, 6.482, 6.548], [3.222, 9.884, 6.491], [6.782, 3.162, 5.901], [4.567, 8.187, 14.654], [9.656, 6.312, 12.629], [4.653, 4.762, 6.91], [9.652, 3.538, 6.185], [5.793, 6.086, 10.578], [9.137, 8.806, 13.132], [3.261, 10.345, 8.043], [5.842, 2.807, 9.889], [6.175, 5.678, 12.093], [2.081, 6.023, 9.762], [1.946, 9.835, 10.284], [8.637, 7.548, 12.265], [9.175, 4.836, 8.807], [6.327, 1.685, 5.41], [5.993, 0.391, 6.338], [6.973, 9.975, 10.399], [2.88, 9.816, 11.608], [0.166, 2.249, 6.044], [3.303, 5.57, 6.486], [10.19, 3.45, 12.645], [5.41, 5.811, 7.876], [2.508, 6.942, 6.903], [4.416, 10.027, 11.16], [6.709, 2.714, 11.256], [7.744, 8.796, 9.554], [2.224, 7.022, 8.495], [3.272, 8.268, 6.41], [9.987, 6.098, 8.14], [8.67, 9.215, 6.701], [1.891, 0.118, 5.869], [8.556, 7.934, 10.674], [4.352, 3.371, 7.747], [6.104, 1.426, 12.009], [10.084, 5.055, 5.738], [0.534, 0.724, 6.573], [9.669, 4.507, 10.296], [1.067, 7.062, 6.191], [2.391, 0.526, 12.55], [8.275, 2.377, 10.986], [8.748, 9.251, 8.322], [8.274, 3.358, 5.329], [9.363, 3.619, 7.768], [5.638, 2.512, 8.335], [1.932, 4.398, 9.574], [5.944, 10.363, 11.599], [6.668, 4.114, 12.061], [9.685, 3.12, 11.124], [4.597, 10.316, 5.77], [0.81, 0.624, 8.202], [6.348, 6.304, 9.076], [1.875, 2.967, 10.403], [2.231, 6.917, 11.894], [2.168, 0.381, 9.092], [7.698, 5.417, 9.071], [6.209, 9.532, 12.968], [1.004, 6.745, 10.779], [10.15, 9.669, 14.674], [7.46, 2.905, 20.868], [6.473, 8.236, 20.948], [1.678, 0.348, 24.168], [1.932, 9.438, 20.485], [3.698, 9.498, 16.994], [3.427, 6.747, 24.599], [3.427, 9.554, 24.54], [6.926, 9.556, 24.548], [6.929, 1.497, 24.598], [3.427, 4.304, 24.545], [3.453, 0.293, 20.23], [6.614, 5.401, 20.218], [1.264, 8.896, 18.574], [8.667, 4.351, 22.592], [9.284, 1.418, 18.739], [8.676, 7.072, 22.784], [8.676, 0.35, 24.17], [5.176, 9.599, 22.586], [3.22, 5.711, 20.348], [10.079, 2.987, 20.956], [5.347, -0.154, 20.548], [0.344, 8.224, 20.99], [1.678, 5.599, 24.172], [9.894, 7.74, 15.468], [8.378, 4.101, 18.567], [8.666, 9.6, 22.586], [10.458, 0.915, 13.515], [6.925, 4.307, 24.553], [5.176, 4.351, 22.591], [5.178, 0.349, 24.172], [3.278, 5.902, 15.394], [-0.108, 7.327, 19.259], [7.307, 7.891, 17.603], [3.427, 1.495, 24.598], [-0.072, 2.935, 23.072], [2.9, 0.334, 15.841], [1.771, 4.45, 20.453], [1.675, 4.346, 22.59], [0.324, 6.301, 17.581], [3.429, 8.185, 23.069], [1.678, 1.82, 22.78], [5.177, 7.072, 22.786], [1.675, 9.595, 22.585], [6.877, 5.842, 17.983], [8.594, 4.782, 20.494], [-0.075, 9.554, 24.538], [-0.072, 6.747, 24.598], [3.631, 8.311, 20.946], [0.938, 0.617, 19.863], [-0.072, 8.184, 23.068], [9.856, -0.234, 16.658], [6.927, 2.94, 23.075], [7.577, 8.762, 19.341], [6.929, 6.748, 24.6], [3.428, 2.936, 23.072], [5.583, 4.122, 17.924], [4.966, 6.562, 20.526], [-0.071, 1.496, 24.597], [8.676, 5.601, 24.175], [5.18, 1.822, 22.786], [0.007, 5.579, 20.367], [5.37, 8.454, 17.029], [5.178, 5.6, 24.176], [8.677, 1.824, 22.784], [-0.074, 4.305, 24.543], [7.429, 0.248, 20.486], [2.546, 1.838, 19.113], [3.01, 2.881, 20.882], [1.677, 7.069, 22.782], [3.882, 1.909, 17.376], [6.927, 8.189, 23.072], [1.532, 9.689, 14.996], [4.384, 0.298, 14.504], [5.382, 1.848, 19.54], [8.548, 2.577, 17.625], [2.175, 3.098, 11.994], [8.46, 6.772, 19.475], [6.94, 1.919, 17.196], [5.185, 6.961, 18.628], [1.882, 5.974, 13.138], [9.9, 6.206, 16.148], [4.984, 5.7, 13.207], [8.671, 1.648, 20.65], [4.647, 6.413, 14.812], [5.771, 9.623, 18.76], [8.336, 5.688, 16.517], [1.597, 3.484, 18.77], [0.273, 5.141, 13.288], [0.084, 5.025, 15.065], [5.441, 2.449, 17.976], [9.442, 9.256, 19.036], [1.529, 0.82, 17.467], [5.753, 6.4, 16.177], [1.394, 1.814, 13.175], [9.407, 2.715, 16.32], [0.19, -0.118, 18.142], [2.053, 2.095, 14.646], [6.418, 9.544, 15.677]]}, "run_times": ["melt and quench of 2 cells with the learned potential PET-MAD, 64 runs (171 atoms): 2,806 to 5,474 s each on 4 vCPUs (AMD EPYC, Intel Xeon).", "r²SCAN relaxation, 127 runs (171 atoms): 115 to 875 s each on 16 vCPUs (AMD EPYC, Intel Xeon).", "HSE06 single point, 4 runs (171 atoms): 516 to 1,240 s each on 16 vCPUs (AMD EPYC, Intel Xeon)."]}